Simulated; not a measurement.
{"formula": "Cu2BeGeTe4", "space_group": "I-4", "property": "surface energy and band edges", "of": {"face": "(1 0 1)", "terminations": ["Te, with Be at 0.69 Å beneath it as cut", "Cu, with Te at 0.55 Å beneath it as cut"]}, "method": {"name": "r²SCAN+rVV10 on a slab", "program": "dft"}, "notes": ["The cut breaks 7.8 Cu–Te (2.55 Å) and 2.6 Be–Te (2.44 Å) bonds per nm², for the two new faces together.", "The slab's two sides differ, so its energy and stress are their means, and any pair of numbers is in the order of the terminations.", "The slab is bare and stoichiometric. A learned potential (PET-OMat) chose its cut.", "The values leave out spin–orbit coupling.", "The remaining notes are on the crystal's structure and ground state.", "r²SCAN+rVV10 puts Cu's and Ag's filled d levels too high, so such a compound's gap is typically 0.6 to 1.1 eV too narrow, and can close.", "With spin–orbit coupling a gap in r²SCAN+rVV10 is usually too narrow, so it needn't be nearer the real one than the gap without."], "caution": "Some of these results are doubtful; see the notes after them.", "structure": {"cell": {"a": 5.898, "c": 11.605}, "sites": [["Cu", "2a", 0, 0, 0], ["Cu", "2c", 0, 0.5, 0.25], ["Be", "2b", 0, 0, 0.5], ["Ge", "2d", 0, 0.5, 0.75], ["Te", "8g", 0.2371, 0.2484, 0.3821]], "relaxed_in": "r²SCAN+rVV10", "starting_structure": "a calculated one, made by putting other elements into a structure from the Materials Project or the Crystallography Open Database and relaxing it with the learned potential PET-OMat", "slab": {"atoms": 32, "thickness_A": 21.0, "surface_cell": {"a": 5.9, "b": 7.15, "gamma": 114.4}}}, "values": {"mean_surface_energy_J_per_m2": null, "ionisation_energy_eV": null, "electron_affinity_eV": null}, "ground_state": {"method": "r²SCAN+rVV10", "program": "dft", "energy_above_hull_meV_per_atom": 10, "magnetic_order": "none"}, "notes_on_the_results": {"notes": ["As cut, the slab seems to have an electric field inside, from a polar cut or from charge that passes between its sides, and it wasn't relaxed. Another termination of this face needn't have one. Such a field tilts a slab's levels, and makes its energy depend on its thickness. So its figures are unreliable, and none is given as a value."], "on_the_method": {"known_error": "None applies, since it gives no value."}}, "run_times": {"this_property": ["The learned potential PET-OMat, first guess at the structure, which DFT may not use (8 atoms): 9 s on 4 vCPUs (AMD EPYC).", "The learned potential PET-OMat, screening and relaxations of candidate slabs, 5 runs (at most 128 atoms): from 25 s (1 face) to 5.2 min (14 faces) on 16 vCPUs, summing to 9.0 min.", "r²SCAN+rVV10 single point, 39 runs: from 20 s (16 atoms, 90 k-points) to 6.0 min (64 atoms, 50 k-points, cell with vacuum) on 16 vCPUs (AMD EPYC), summing to 78 min.", "r²SCAN+rVV10 single point, 5 runs (8 atoms): from 18 s (144 k-points) to 29 s (160 k-points) on 4 vCPUs (AMD EPYC), summing to 1.9 min.", "r²SCAN+rVV10 relaxation in a fixed cell, 11 runs (cell with vacuum): from 58 s (24 atoms, 16 k-points, 6 steps) to 5.0 min (64 atoms, 28 k-points, 5 steps) on 16 vCPUs (AMD EPYC), summing to 28 min.", "HSE06 single point with band energies (8 atoms, 75 k-points, bands at 2 k-points): 24 s on 16 vCPUs (AMD EPYC).", "HSE06 single point, 3 runs: from 30 s (8 atoms, 75 k-points) to 35 min (32 atoms, 8 k-points, cell with vacuum) on 16 vCPUs (AMD EPYC), summing to 46 min.", "HSE06 single point, 2 runs (48 atoms, cell with vacuum): 37 min (6 k-points) and 59 min (8 k-points) on 32 vCPUs (AMD EPYC).", "r²SCAN+rVV10 single point with band energies, 2 runs (8 atoms, bands at 1 k-point): 9 s (75 k-points) and 12 s (5×5×5 k-mesh) on 4 vCPUs (AMD EPYC).", "r²SCAN+rVV10 single point with band energies (64 atoms, 15 k-points, bands at 22 k-points, cell with vacuum): 4.1 min on 16 vCPUs (AMD EPYC).", "Together these used 95 vCPU-hours.", "These runs were for 9 cuts of its faces together."]}}